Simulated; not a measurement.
{"fragment": "SiH3Cl", "formula": "SiH3Cl", "covered_by": "Br*, 8 in the cell, or 6.5 a nm²", "face": "tetragonal MoSi₂(112)", "about": "Part of a network of reactions for the thermal atomic layer deposition of MoSi2 on itself. The slab was cut from the crystal at rev-vdW-DF2's lattice (a = 3.215, c = 7.867 Å), and is 8.3 Å thick, with its lowest 57% of atoms held and Si outermost. In rev-vdW-DF2 it had the lowest surface energy of 19 endings of 9 low-index faces that aren't polar, each in its smallest cell, at chemical potentials midway between those of the film's equilibria with its two neighbouring solids. In rev-vdW-DF2's tests of this slab with Cl, CO and an adatom, a finer k-mesh than the energies' moved an energy of adsorption by up to 0.02 eV (1.8%), a wider cell (where the site was the same) by 0.03 eV (2.3%), and more held layers by 0.09 eV (7.4%), where the percentages are of those energies' mean size. Its outer atoms shift off their symmetric places, in patterns that lie within 0.02 eV a cell of one another. The film is taken to be this form of the crystal, though it may grow in another, or be amorphous.", "method": "Plane-wave PAW DFT in our DFT code. rev-vdW-DF2 made the structures and vibrations, from starts that learned potentials proposed, and r²SCAN+rVV10, optB88-vdW and RPBE are single points on those structures. optB88-vdW is close kin to rev-vdW-DF2, so their agreement shows little. RPBE has no dispersion, so it binds large fragments too weakly, to the slab and to each other. A star marks what is adsorbed. Energies are electronic, with no zero-point energy unless they say so. PET-MAD ran with D3 dispersion. The slab is Mo24Si60, with its lowest 48 atoms held, in a cell of 1.24 nm² by 27.5 Å, with a dipole correction. Its k-mesh is 2×2 shifted for structures and 3×3 for energies, which are extrapolated from a Gaussian smearing of 0.2 eV. Each energy had a search for lower electronic states. rev-vdW-DF2's also tested for a magnet, and the other methods have spin only where it found one. In a bond or a structure the slab's atoms are marked (s) and the layer's (l), and z is from the slab's highest atom under the layer alone. Atoms count as bonded within 1.22 times the sum of their covalent radii plus 0.1 Å, and hollows of different stacking aren't told apart. Wavenumbers are with the slab held still, so by the reduced mass the stretch of a bond to one of its atoms is too low, by up to about half where that atom is much the lighter. The layer is held still too, so the stretch of a heavy atom's bond to one of its light atoms can be several times too low. The layer's copies are spectators, and whatever the equation names is added to them. Every structure has that same count, which stay whole on the slab but are arranged anew, and its energy is taken against the layer alone, as its own search arranged it, which needn't be the lowest way. What is added can squeeze the spectators into the rest of a small cell, which can cost more than on a wide face at this coverage. Only a metal atom that is added, bare or in a complex, may bond to spectators, and not if one of its ligands is their like. Any other bond to one counts as another species, and so as another step. Whether such a layer would form, or last at a process's temperature, isn't tested here.", "the_layer_alone_in_rev-vdW-DF2": {"copies_by_their_bonds": {"Br to 1 Si": 6, "Br to 1 Mo and 1 Si": 2}, "it_rebuilds_the_face": "It moves atoms of the slab by up to about 0.9 Å."}, "known_errors": ["Against 9 binding energies of H, O and small molecules on Ru, Rh and Ir, derived from measurements, the mean absolute error was 0.33 eV (29% of the mean size) in rev-vdW-DF2, 0.49 (43%) in r²SCAN+rVV10, 0.33 (29%) in optB88-vdW and 0.29 (25%) in RPBE. In rev-vdW-DF2, all of them were too strong. RPBE's error is mostly that of NH₃ and two alkanes, which it binds too weakly or not at all. In rev-vdW-DF2, 7 differences between them of over 0.2 eV (0.61 on average) were 25% off, and 100% had the right sign. So rev-vdW-DF2 missed our pass mark (0.2 eV and 25%, with differences under 50% off and 85% right in sign). Trends between faces are barely tested. No measured case had a halogen, a precursor or a large ligand, or was on Mo or a compound.", "That check is of clean faces. Among spectators only two values were checked, water's binding among O on Ru and CO's barrier to burning among O on Rh (with 0.44 of a layer, against the measured 0.5), and the mean absolute error was 0.18 eV (20% of the mean size) in rev-vdW-DF2, 0.33 (37%) in r²SCAN+rVV10, 0.18 (21%) in optB88-vdW and 0.27 (30%) in RPBE. These are too few for a pass.", "A lower arrangement may exist. A fragment that is no step's reactant has seldom had such a start.", "Of 161 random states and tops on covered faces, a search twice as long from another seed found one lower by over 0.1 eV for 29 (18%), by 1.12 eV at most, and only a higher one for 25. It found one for 1 of the 2 that had none.", "In 14 random cases with no spin in the narrower cells, VASP's r²SCAN+rVV10 gave the saddles' heights over their two ends within 0.008 eV of this program's on average (1.0% of their mean size), and 0.04 eV at worst."], "search": "The learned potential PET-MAD relaxed 112 starts, and then 64 changes to the lowest. The starts brought the free molecule down onto the layer or into a hole in it, or took its poses from the clean face, so a lower form may lie behind a barrier. Another learned potential relaxed the lowest again. DFT relaxed 4 of the proposed structures.", "reaction": "SiH3Cl(g) → SiH3Cl*", "its_energy_eV": {"covered": {"rev-vdW-DF2": -0.35, "r²SCAN+rVV10": -0.39, "optB88-vdW": -0.46, "RPBE": 0.3, "range": "0.76 eV, 203% of their mean size (0.11 eV without RPBE)", "signs": "differ, but only by RPBE's"}, "clean": {"rev-vdW-DF2": -0.34, "r²SCAN+rVV10": -0.35, "optB88-vdW": -0.4, "RPBE": 0.14}}, "rise_from_the_clean_face_eV": {"rev-vdW-DF2": -0.01, "r²SCAN+rVV10": -0.04, "optB88-vdW": -0.06, "RPBE": 0.16, "range": "0.22 eV, of values near zero (0.05 eV without RPBE)", "signs": "differ, but only by RPBE's"}, "in_rev-vdW-DF2": {"bonded": "it lies clear of the slab", "bonded_on_the_clean_face": "no bond to the slab", "bonds_to_the_slab_Å": "none, and the nearest contact is 3.09 Å", "own_bonds_Å": {"Si1–H2": 1.49, "Si1–H3": 1.49, "Si1–H4": 1.48, "Si1–Cl5": 2.08}, "bader_charge_e": -0.02, "bader_charges_e": {"Si1": 2.68, "H2": -0.65, "H3": -0.65, "H4": -0.64, "Cl5": -0.76}, "work_function_eV": {"the_layer_alone": 5.46, "with_it": 5.58}, "wavenumbers_cm-1": "34 43 49 104 117 232 499 647 682 889 896 916 2148 2192 2208", "to_the_nearest_spectators_Å": ["Si1–Br(l) 3.45", "H4–Br(l) 3.47", "Si1–Br(l) 3.65"], "structure_Å": "Si1 0.00 0.00 3.69; H2 0.02 -0.07 2.20; H3 1.33 0.38 4.23; H4 -1.07 0.91 4.18; Cl5 -0.41 -1.92 4.39; Br(l) 0.79 3.00 2.17; Br(l) -2.89 3.15 2.25; Br(l) -3.30 -0.51 2.23"}, "notes_on_the_results": {"doubts": ["SiH3Cl*, with the layer, moves an atom of the slab by about 0.91 Å, so it doesn't simply lie on the face as that was cut."]}, "run_times": ["a search for a fragment's layers with the learned potential PET-MAD (102 atoms): 2,178 s on 16 vCPUs (AMD EPYC).", "anneals by molecular dynamics, and relaxations with a learned potential, and not DFT (92 atoms): 84 s on one shared H100.", "relaxations with a learned potential, and not DFT, 2 runs (92 to 97 atoms): 1 to 2 s each on one shared H100.", "rev-vdW-DF2 relaxation of a slab in our DFT code, 8 runs (92 to 97 atoms): 58 to 255 s each on 16 vCPUs (AMD EPYC, Intel Xeon).", "rev-vdW-DF2 single point on a slab in our DFT code, with a search for lower electronic states, 4 runs (92 to 97 atoms): 41 to 230 s each on 16 vCPUs (AMD EPYC, Intel Xeon).", "a search for a fragment's poses with the learned potential PET-MAD (89 atoms): 198 s on 16 vCPUs (AMD EPYC).", "a search for a fragment's poses among spectators with the learned potential PET-MAD (97 atoms): 441 s on 16 vCPUs (AMD EPYC).", "r²SCAN+rVV10 single point on a slab in our DFT code, with a search for lower electronic states, 2 runs (92 to 97 atoms): 133 to 168 s each on 16 vCPUs (AMD EPYC).", "optB88-vdW single point on a slab in our DFT code, with a search for lower electronic states, 2 runs (92 to 97 atoms): 48 to 49 s each on 16 vCPUs (AMD EPYC).", "RPBE single point on a slab in our DFT code, with a search for lower electronic states, 2 runs (92 to 97 atoms): 49 to 52 s each on 16 vCPUs (AMD EPYC, Intel Xeon).", "rev-vdW-DF2 force constants of an adsorbate by finite differences in our DFT code (97 atoms): 833 s on 16 vCPUs (AMD EPYC)."]}